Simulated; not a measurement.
{"formula": "CaCO3", "space_group": "Pnma", "property": "relaxed structure and ground state", "method": {"name": "B3LYP", "program": "dft", "in_general": "The crystal is relaxed with density functional theory in a plane-wave PAW code, using B3LYP, a hybrid functional that was fitted to molecules, with a fifth of exact exchange, with spin. DFT starts from a learned potential's guess (PET-MAD or PET-OMat) where that lies near the starting structure, and from the starting structure too where the guess goes far. A few collinear magnetic orders are tried wherever a moment survives, and the relaxation keeps the starting symmetry unless such an order lowers it. All this is at 0 K, for perfectly ordered crystals, without zero-point energy, spin–orbit coupling, a Hubbard U or long-range dispersion forces. Here r²SCAN relaxes each crystal first and searches its magnetic orders. B3LYP then relaxes it again on a coarser k-mesh, and its energy is corrected to the usual mesh by the change that r²SCAN shows between the two. In HSE06, where we tested it, that leaves an error of about 2 meV per atom in an insulator, and up to 20 in a metal. Where both functionals give a crystal no moments and a gap of over 0.15 eV, and r²SCAN shows that the coarser mesh displaces its structure, that is corrected in the same way."}, "values": {"volume_Å3_per_atom": 11.69, "density_g_per_cm3": 2.84, "formation_energy_eV_per_atom": -2.409, "band_gap_eV": 6.5, "least_direct_gap_eV": 6.5, "magnetic_order": "none"}, "structure": {"cell": {"a": 5.835, "b": 4.998, "c": 8.017}, "sites": [["Ca", "4c", 0.2406, 0.25, 0.0855], ["C", "4c", 0.0806, 0.25, 0.7383], ["O", "4c", 0.0888, 0.25, 0.5792], ["O", "8d", 0.0834, 0.0279, 0.8192]], "relaxed_in": "B3LYP", "starting_structure": "a measured one from the Crystallography Open Database", "before_relaxation": {"space_group": "Pnma", "cell": {"a": 5.743, "b": 4.962, "c": 7.969}, "sites": [["Ca", "4c", 0.2401, 0.25, 0.085], ["C", "4c", 0.0824, 0.25, 0.7381], ["O", "4c", 0.0945, 0.25, 0.5776], ["O", "8d", 0.0873, 0.025, 0.8199]]}}, "measured": ["Measured at an unlisted temperature: a = 5.743 Å, b = 4.962 Å and c = 7.969 Å (Caspi et al., Acta Crystallographica B, 2005; COD 2100187). The relaxed volume is 3.0% larger. In the measured cell, the relaxed fractional coordinates put every atom within 0.04 Å of its measured place."], "notes_on_the_results": {"notes": ["Relaxed CaCO₃: space group Pnma, 20 atoms in the primitive cell, 11.69 Å³ per atom, 2.84 g/cm³", "Neighbours: Ca has 9 O at 2.42 to 2.69 Å. C has 3 O (1 at 1.28 and 2 at 1.29 Å). O1 has 1 C at 1.28 Å and 3 Ca (1 at 2.42 and 2 at 2.69 Å). O2 has 1 C at 1.29 Å and 3 Ca (1 at 2.47, 1 at 2.55 and 1 at 2.57 Å). The shortest Ca–C distance is 2.94 Å and Ca–Ca 3.93 Å.", "Formation energy: −2.409 eV per atom, from fcc Ca (space group Fm-3m), graphite (space group P6_3/mmc) and O₂ molecules.", "Magnetism: no moments.", "r²SCAN had relaxed the crystal to 11.21 Å³ per atom.", "Band gap (B3LYP): 6.50 eV, direct, at Γ. The valence bands are as high at a point near k = (0.33, 0, 0), to within 0.01 eV. On this structure r²SCAN's gap is 4.92 eV, and direct. Here k is in the reciprocal axes of the conventional cell."]}, "run_times": {"this_calculation": ["r²SCAN single point, 4 runs (20 atoms): from 3 s (18 k-points) to 21 s (54 k-points, spin-polarised) on 4 vCPUs (AMD EPYC), summing to 45 s.", "r²SCAN relaxation (20 atoms, 54 k-points, 8 steps): 15 s on 16 vCPUs (AMD EPYC).", "B3LYP relaxation (20 atoms, 18 k-points, 7 steps): 88 s on 16 vCPUs (AMD EPYC).", "r²SCAN single point with band energies (20 atoms, 54 k-points, bands at 72 k-points): 6 s on 16 vCPUs (AMD EPYC).", "r²SCAN single point with band energies (20 atoms, 54 k-points, bands at 11 k-points): 11 s on 4 vCPUs (Intel Xeon).", "B3LYP single point (20 atoms, 24 k-points): 39 s on 16 vCPUs (AMD EPYC).", "B3LYP single point with band energies (20 atoms, 24 k-points, bands at 1 k-point): 18 s on 16 vCPUs (AMD EPYC).", "Together these used 48 vCPU-minutes."]}}